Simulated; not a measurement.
{"formula": "In2CrVO6", "space_group": "R3", "property": "infrared spectrum", "method": {"name": "r²SCAN+U (U = 1 eV on Cr and 1 eV on V), from the harmonic vibrations at Γ and the Born charges, with those charges from Berry phases, and with the electronic permittivity in HSE06", "program": "dft", "known_error": "In our tests of r²SCAN on 200 measured infrared and Raman lines of 41 crystals, half of the frequencies were within 1.6% and nine in ten within 7%, soft ones worst, but no intensity was compared with a measurement; none of those tests was on a magnet."}, "notes": ["In our tests HSE06's electronic permittivity was 5% below the measured one in MnO, and 7 to 25% below PBEsol+U's in four oxides.", "By symmetry, the optical modes are 9A + 9E, seen in both Raman and infrared spectra.", "Only a few kinds of bond are examined in naming a mode's motion, so it may also stretch others.", "The lines are at their harmonic, transverse frequencies. Stability away from Γ wasn't calculated. Intensities are areas, averaged over directions and for a mole of the formula as it's written. A relative one has the largest as 100. Brackets give the direction of the field that is absorbed. Only the main shares of the kinetic energy are given.", "The remaining notes are on the crystal's structure and ground state.", "In our tests on oxides, the gap in r²SCAN with a U missed measured ones by 0.5 eV on average, and was about as often too wide as too narrow.", "r²SCAN+U can choose the wrong magnetic order, or give one to a crystal that really has none."], "caution": "The crystal's structure or ground state is in some doubt; see the notes after the results.", "structure": {"cell": {"a": 5.28, "c": 13.884}, "sites": [["In", "3a", 0, 0, 0], ["In", "3a", 0, 0, 0.499], ["Cr", "3a", 0, 0, 0.7122], ["V", "3a", 0, 0, 0.2145], ["O", "9b", 0.0534, 0.7042, 0.7842], ["O", "9b", 0.0547, 0.3533, 0.2852]], "relaxed_in": "r²SCAN+U (U = 1 eV on Cr and 1 eV on V)", "starting_structure": "a calculated one from the Alexandria database"}, "values": {"infrared_active_lines": 18, "strongest_line_cm-1": 464, "its_intensity_km_per_mol": 3789, "total_intensity_km_per_mol": 8643, "highest_polar_longitudinal_frequency_cm-1": 684, "lines": [{"frequency_cm-1": 144, "symmetry": "A (∥ c)", "relative_intensity": 0, "raman_active": true, "kinetic_energy": "In 89%"}, {"frequency_cm-1": 177, "symmetry": "E (⊥ c)", "relative_intensity": 0, "raman_active": true, "kinetic_energy": "In 92%"}, {"frequency_cm-1": 193, "symmetry": "A (∥ c)", "relative_intensity": 8, "raman_active": true, "kinetic_energy": "In 45%, O 25%, Cr 16%"}, {"frequency_cm-1": 234, "symmetry": "E (⊥ c)", "relative_intensity": 11, "raman_active": true, "kinetic_energy": "In 39%, O 26%, V 18%"}, {"frequency_cm-1": 265, "symmetry": "E (⊥ c)", "relative_intensity": 13, "raman_active": true, "kinetic_energy": "O 85%"}, {"frequency_cm-1": 314, "symmetry": "E (⊥ c)", "relative_intensity": 7, "raman_active": true, "kinetic_energy": "O 68%, V 23%"}, {"frequency_cm-1": 324, "symmetry": "A (∥ c)", "relative_intensity": 26, "raman_active": true, "kinetic_energy": "V 52%, O 44%"}, {"frequency_cm-1": 346, "symmetry": "E (⊥ c)", "relative_intensity": 0, "raman_active": true, "kinetic_energy": "Cr 40%, O 32%, V 23%"}, {"frequency_cm-1": 363, "symmetry": "A (∥ c)", "relative_intensity": 7, "raman_active": true, "kinetic_energy": "Cr 61%, O 20%"}, {"frequency_cm-1": 411, "symmetry": "A (∥ c)", "relative_intensity": 0, "raman_active": true, "kinetic_energy": "O 99%"}, {"frequency_cm-1": 414, "symmetry": "E (⊥ c)", "relative_intensity": 12, "raman_active": true, "kinetic_energy": "O 93%"}, {"frequency_cm-1": 464, "symmetry": "E (⊥ c)", "relative_intensity": 100, "raman_active": true, "kinetic_energy": "O 77%, Cr 16%", "motion": "stretches V–O and Cr–O"}, {"frequency_cm-1": 488, "symmetry": "A (∥ c)", "relative_intensity": 30, "raman_active": true, "kinetic_energy": "O 94%"}, {"frequency_cm-1": 504, "symmetry": "A (∥ c)", "relative_intensity": 3, "raman_active": true, "kinetic_energy": "O 97%"}, {"frequency_cm-1": 514, "symmetry": "E (⊥ c)", "relative_intensity": 9, "raman_active": true, "kinetic_energy": "O 95%"}, {"frequency_cm-1": 573, "symmetry": "A (∥ c)", "relative_intensity": 0, "raman_active": true, "kinetic_energy": "O 100%"}, {"frequency_cm-1": 587, "symmetry": "E (⊥ c)", "relative_intensity": 0, "raman_active": true, "kinetic_energy": "O 97%"}, {"frequency_cm-1": 644, "symmetry": "A (∥ c)", "relative_intensity": 0, "raman_active": true, "kinetic_energy": "O 100%", "motion": "stretches V–O and Cr–O"}]}, "ground_state": {"method": "r²SCAN+U", "program": "dft", "energy_above_hull_meV_per_atom": 46, "magnetic_order": "ferromagnetic", "kind_of_order_is_decided_in_this_method": false}, "notes_on_the_results": {"notes": ["The Born charges, as means over directions and each element's atoms, are 3.44 for In, 3.37 for Cr, 3.77 for V and −2.34 for O. A line's dipole needn't follow from the mean Born charges, since their principal values run from −3.55 to −1.55 for O.", "The remaining notes are on the crystal's structure and ground state.", "The magnetic order is undecided, since the lowest states are too close to rank with confidence.", "The gap depends on the order: in r²SCAN+U and on the same k-points, another state, with opposed spins and no net moment, has a gap that is 0.05 eV wider."]}, "run_times": {"this_property": ["r²SCAN+U finite-difference Γ-point phonons with their ground state (10 atoms, 5×5×5 k-mesh, spin-polarised): 3.2 min on 16 vCPUs (Intel Xeon).", "r²SCAN+U single point with Berry-phase polarisation (10 atoms, 6×6×6 k-mesh, spin-polarised): 42 s on 4 vCPUs (Intel Xeon).", "r²SCAN+U single point with Berry-phase polarisation, 20 runs (10 atoms, 6×6×6 k-mesh, spin-polarised): 15 to 57 s each on 16 vCPUs, summing to 10 min.", "HSE06 single point (10 atoms, 50 k-points, spin-polarised): 72 s on 16 vCPUs (Intel Xeon).", "HSE06 DFPT permittivity and Born charges with their ground state (10 atoms, 50 k-points, further k-points of its own for the field's response, spin-polarised): 4.9 min on 16 vCPUs (Intel Xeon).", "Together these used 5.3 vCPU-hours."]}}